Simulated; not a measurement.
{"formula": "KLi3B4O8", "space_group": "R-3", "property": "relaxed structure and formation energy", "method": {"name": "r²SCAN", "program": "dft", "known_error": "On oxides and halides in our tests, it missed measured formation enthalpies by 0.07 eV per atom and volumes by 1% on average. Its competing phases and elements may have used any of our builds. Put on one zero, their energies agreed within 0.13 meV per atom in nine of ten, but about one magnetic run in fifty ended in another state."}, "notes": ["A learned potential took the relaxation's first steps, and DFT finished it. No distortion of lower symmetry was looked for, except any that an order of spins or orbitals brings, so the crystal may be unstable against one.", "The hull is built from a list of measured and predicted phases of these elements, in the same method. Most of those were relaxed by a learned potential and then loosely by DFT, which in a few left the potential's cell as it was.", "A label such as K1 counts that element's sites, in the structure's order.", "The formation energy is relative to bcc K, bcc Li, α-rhombohedral B and O₂ molecules.", "Our list of phases has no other structure of this formula, so none was compared.", "The gap in r²SCAN is typically 20 to 30% too narrow, by our tests."], "values": {"formation_energy_eV_per_atom": -2.541, "energy_above_hull_meV_per_atom": 0, "cohesive_energy_eV_per_atom": 5.86, "band_gap_eV": 5.92, "gap_is_direct": false, "least_direct_gap_eV": 6.05, "density_g_per_cm3": 2.39, "volume_Å3_per_atom": 10.04, "magnetic_order": "none", "dimensions_of_bonding": 3, "is_polar": false, "nearest_neighbours_Å": {"B–O": 1.34, "Li–O": 1.87, "K–O": 2.66}, "neighbours": {"K1": "12 O (6 at 2.77 and 6 at 2.99 Å) and 6 Li at 2.85 Å", "K2": "9 O (3 at 2.66, 3 at 2.90 and 3 at 3.41 Å) and 4 Li (1 at 3.09 and 3 at 3.19 Å)", "Li1": "6 O at 2.10 Å", "Li2": "6 O (3 at 2.13 and 3 at 2.25 Å)", "Li3": "4 O at 1.87 to 2.08 Å [LiO₄, with angles of 72 to 132°]", "B1": "3 O (1 at 1.34, 1 at 1.39 and 1 at 1.40 Å)", "B2": "4 O at 1.46 to 1.49 Å", "O1": "2 B at 1.46 and 1.48 Å (121° apart), 2 Li at 1.94 and 2.10 Å and 1 K at 3.41 Å", "O2": "1 B at 1.34 Å, 2 Li at 1.87 and 1.91 Å and 2 K at 2.66 and 2.77 Å", "O3": "2 B at 1.40 and 1.49 Å (123° apart), 2 Li at 2.08 and 2.25 Å and 1 K at 2.99 Å", "O4": "2 B at 1.39 and 1.47 Å (124° apart), 1 Li at 2.13 Å and 1 K at 2.90 Å"}, "shortest_distances_of_other_pairs_Å": {"K–B": 3.18, "Li–Li": 3.34}, "lowest_mixture_of_other_formulas": [{"formula": "LiBO2", "space_group": "I-42d", "share_of_atoms": 0.75, "formation_energy_eV_per_atom": -2.562, "structure_is_from": "the Materials Project"}, {"formula": "KBO2", "space_group": "R-3c", "share_of_atoms": 0.25, "formation_energy_eV_per_atom": -2.467, "structure_is_from": "the Materials Project"}], "energy_above_that_mixture_meV_per_atom": -2}, "measured": ["Measured at an unlisted temperature: a = 9.211 Å and c = 19.705 Å (Wu et al., Dalton Transactions, 2013; COD 7028672). The relaxed volume is 0.2% smaller. In the measured cell, the relaxed fractional coordinates put every atom within 0.05 Å of its measured place.", "Measured: volume 10.05 Å³/atom (296 K, diffraction)."], "structure": {"cell": {"a": 9.192, "c": 19.75}, "sites": [["K", "3a", 0, 0, 0], ["K", "6c", 0, 0, 0.3252], ["Li", "3b", 0, 0, 0.5], ["Li", "6c", 0, 0, 0.1685], ["Li", "18f", 0.0205, 0.4072, 0.7176], ["B", "18f", 0.0034, 0.5949, 0.4207], ["B", "18f", 0.0106, 0.5047, 0.1662], ["O", "18f", -0.0004, 0.7833, 0.5346], ["O", "18f", 0.005, 0.5076, 0.3669], ["O", "18f", 0.0518, 0.8158, 0.1138], ["O", "18f", 0.047, 0.2285, 0.2156]], "relaxed_in": "r²SCAN", "before_relaxation": {"source": "a measured one from the Crystallography Open Database", "space_group": "R-3", "cell": {"a": 9.211, "c": 19.705}, "sites": [["K", "3a", 0, 0, 0], ["K", "6c", 0, 0, 0.3274], ["Li", "3b", 0, 0, 0.5], ["Li", "6c", 0, 0, 0.169], ["Li", "18f", 0.0201, 0.4036, 0.7174], ["B", "18f", 0.0043, 0.5969, 0.4205], ["B", "18f", 0.0115, 0.5035, 0.1658], ["O", "18f", 0.0021, 0.7856, 0.5347], ["O", "18f", 0.0053, 0.5099, 0.3668], ["O", "18f", 0.0499, 0.8141, 0.1148], ["O", "18f", 0.0513, 0.2321, 0.217]]}}, "notes_on_the_results": {"notes": ["Its formula gives only the ratio of its atoms. Judged by their distances, some form B12O24 groups.", "Through its 6 O, Li1 shares edges with 6 B, and corners with 6 Li (Li–O–Li 136°). Through its 6 O, Li2 shares edges with 3 B, and corners with 3 Li (Li–O–Li 109°) and 6 B. Through its 4 O, Li3 shares an edge with 1 B, and corners with 4 Li (Li–O–Li 109 to 136°) and 4 B. Through its 3 O, B1 shares corners with 5 Li and 2 B (B–O–B 123 to 124°). Through its 4 O, B2 shares edges with 3 Li, and corners with 1 Li and 4 B (B–O–B 121 to 124°). That count leaves out K.", "The relaxed crystal is itself among the listed phases, and the Materials Project or the COD lists a sample in its space group.", "No moments survive from a start with parallel spins.", "The band gap is indirect, from the zone-boundary point k = (0, 0, 1.5) to Γ. The least direct gap lies at Γ. Here k is in the reciprocal axes of the conventional cell."]}, "run_times": {"relaxation_and_ground_state": ["The learned potential PET-MAD, first guess at the structure, which DFT may not use (48 atoms): 15 s on 4 vCPUs (Intel Xeon).", "r²SCAN single point, 2 runs (48 atoms): 11 s (3×3×3 k-mesh, spin-polarised) and 20 s (80 k-points) on 16 vCPUs (AMD EPYC).", "r²SCAN relaxation (48 atoms, 3×3×3 k-mesh, 6 steps): 12 s on 16 vCPUs (AMD EPYC).", "r²SCAN single point with band energies, 2 runs (48 atoms, 3×3×3 k-mesh): 11 s (bands at 13 k-points) and 24 s (bands at 43 k-points) on 16 vCPUs (AMD EPYC).", "Together these used 22 vCPU-minutes."]}}